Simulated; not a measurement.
{"formula": "Cu", "space_group": "Fm-3m", "property": "the elastic constants, and the bulk, shear and Young's moduli", "method": {"name": "small strains, starting from the crystal as relaxed in vdW-DF2", "program": "VASP 6.6.1", "run_in": "vdW-DF2", "as_run": ["VASP strained the relaxed crystal, in vdW-DF2."], "in_general": "The cell is strained slightly along each independent direction, its atoms are relaxed, and the elastic constants are read from the stresses, in the ground state's own method and magnetic order. The moduli are Hill's means for a dense polycrystal at 0 K. They say how a perfect crystal gives at first, and nothing of when it yields or breaks. Our DFT code, VASP or ABINIT gives the forces and stresses, and our own scripts fit the constants to them. Outside our DFT code they also relax the atoms, and they correct VASP's stress for its cutoff."}, "notes": ["VASP strained the relaxed crystal, in vdW-DF2."], "values": {"bulk_modulus_in_GPa": 102, "shear_modulus_in_GPa": 33, "Young's_modulus_in_GPa": 88}, "structure": {"cell": {"a": 3.754}, "sites": [["Cu", "4a", 0, 0, 0]], "relaxed_in": "vdW-DF2", "starting_structure": "a measured one from the Crystallography Open Database"}, "notes_on_the_results": {"notes": ["Elastic constants in GPa (atoms relaxed under strains of about 2%): C₁₁ = 126, C₁₂ = 90.3, C₄₄ = 48.3.", "A polycrystal, by Hill's mean: bulk modulus 102 GPa, shear modulus 32.5 GPa, Young's modulus 88.3 GPa, Poisson's ratio 0.36."]}, "run_times": {"this_calculation": ["The learned potential PET-OMat, finite-difference Hessian to precondition DFT's relaxation, 2 runs (1 atom): 1 s each on 4 vCPUs (AMD EPYC).", "VASP, vdW-DF2 relaxation in a fixed cell for the elastic constants, 2 runs (1 atom, 31×31×31 k-mesh, 1 step): 85 to 93 s each on 16 vCPUs (AMD EPYC).", "Together these used 48 vCPU-minutes."]}}